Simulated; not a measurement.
{"material": "amorphous SiO₂/largely crystalline HfO₂ with an oxide layer of 50% Ba and 50% Tl, at 10.9×10¹⁴ cations/cm²", "family": "thinner and thicker dipole layers between amorphous silica and largely crystalline hafnia", "design": {"dopant": "Tl", "codopant": "Ba", "share": 50, "cations": 12}, "added_cations_1e14_per_cm2": {"Ba": 5.44, "Tl": 5.44}, "method": "Learned potentials made this structure. NEP89 quenched the two films, and PET-MAD relaxed them, and then, with every mass set to 25 u, melted the middle of the stack at 5000 K, held it at 3200 K for 4.5 ps, cooled it to 1400 K in 9 ps and then to 100 K, and relaxed it. r²SCAN at 500 eV (PAW, Γ point, dipole correction) then relaxed it for up to 12 steps, towards 0.12 eV/Å. Atoms tagged 0 stayed where the potentials put them, and those tagged 2 moved as one body. The undoped stacks' and crystalline oxides' values were calculated beforehand in the DFT code, with the same PAW files. A threshold shift is the vacuum step of a blank, which is the same stack with a layer of HfO₂, less this stack's. The blank's layer has as many cations as this one. What HSE06 adds to the blank is taken from a blank with eight. No cell was tested for whether bonds still join the silica to the hafnia.", "check_against_measurements": "At this dose the method failed its check. With La, Al and Y, mean shifts from the blank were 0.37 V off, where predicting no shift gives 0.29, though the three came out in the measured order. From the stack with no layer, which wasn't the check's zero, they were 0.20 V off. The measured values were interpolated or scaled from other doses, and the other elements and quantities are unchecked at this one. No measured shift was compared for Ba. No measured shift was compared for Tl.", "limits": "There is no silicon channel, gate metal or fixed charge, and the layer was put at the interface by hand. The potentials have no explicit long-range electrostatics. PET-MAD's energies favour large dipoles more than r²SCAN's do, so it probably exaggerates differences between layers. The slab's free faces can set its gap. The melt's height is fixed by an assumed volume for each oxide, which the added thickness mostly repeats.", "note": "This is one small glass. Its step scatters from glass to glass by 0.6 to 1.2 V, depending on the layer, so only the mean of many is a prediction. A state's shares are as the DFT code divides it among the atoms, and another division would give other shares.", "zero_of_the_shifts": "The blank only adds HfO₂ to HfO₂, which should shift nothing, yet its vacuum step lies 0.41 ± 0.05 V from that of the stack with no layer, for an unknown cause. So the zero of these shifts is unsure by about that much, and those from the blank were mostly more negative than the measured ones.", "threshold_shift_of_all_cells_V": {"mean": -1.543, "standard_error": 0.081, "cells": 124, "mean_from_the_stack_with_no_layer": -1.138}, "r2SCAN": {"vacuum_step_hafnia_less_silica_eV": -1.149, "slab_gap_eV": 2.72, "highest_filled_state_shares": {"O": 0.61, "Si": 0.01, "Hf": 0.0, "Tl": 0.35, "Ba": 0.02}, "lowest_empty_state_shares": {"O": 0.28, "Si": 0.02, "Hf": 0.01, "Tl": 0.64, "Ba": 0.05}, "threshold_shift_V": -0.661, "largest_force_left_eV_per_angstrom": 0.087, "dopants": {"Ba": {"effective_coordination_number": 5.43, "oxygen_bond_angstrom": 2.73, "share_of_its_oxygens_on_Si": 0.64, "share_of_its_oxygens_on_Hf": 0.44}, "Tl": {"effective_coordination_number": 3.18, "oxygen_bond_angstrom": 2.573, "share_of_its_oxygens_on_Si": 0.69, "share_of_its_oxygens_on_Hf": 0.38}}, "Si_O_Si_bridges": 40, "oxygens_on_one_Si": 16, "O_O_bonds": 0}, "structure_from_the_learned_potentials": {"cell_angstrom": [10.5, 10.5, 31.0], "elements": "O Si Si Si O O O Si O O O Si Si O Si O Si Si Si O Si O O Si O O O Si Si O O O O O Si O O Si O O Si O O O O Si O O Si O O O O Si O Si O O O Si Si O O Si O O O O O O O O Hf O O Hf O O O O Hf O O Hf Hf O Hf O O O Hf O Hf O O O O O Hf O Hf O O O Hf O O Hf O O Hf Hf O O Hf O O O O Hf Hf O O O O Hf O Hf O O Hf O O O Hf O O O Hf O Hf O O Hf Tl Tl Ba O O O O Tl O Ba Ba O Tl Ba Tl Tl Ba O Ba O O", "tags": "111000111110010001101110010110011100010110000011001010110000011100100001212122111212211222111112212121112212111121222211221111222212112222221121111111111111111111111", "positions_angstrom": [[7.052, 7.096, 20.006], [7.344, 5.57, 11.537], [6.415, 7.369, 9.208], [1.159, 3.825, 6.03], [6.919, 7.622, 6.046], [6.469, 1.469, 6.267], [0.122, 4.236, 10.001], [9.486, 3.63, 11.042], [3.061, 5.516, 15.801], [9.696, 0.706, 10.144], [4.703, 0.209, 10.88], [8.874, 3.632, 6.356], [10.361, 4.846, 8.531], [4.341, 10.451, 19.945], [3.841, 4.795, 5.834], [1.033, 4.197, 7.617], [7.846, 0.888, 6.945], [8.213, 1.299, 9.961], [4.918, 3.886, 11.462], [4.77, 3.497, 5.435], [0.164, 3.944, 17.458], [5.044, 2.373, 12.062], [2.322, 10.383, 13.11], [8.081, 8.376, 6.93], [1.217, 0.791, 8.267], [0.2, 2.53, 18.325], [1.856, 8.238, 7.448], [4.529, 10.4, 18.255], [0.452, 10.488, 9.461], [8.982, 2.022, 6.649], [10.392, 9.069, 8.899], [8.896, 5.037, 11.647], [5.41, 8.32, 10.001], [7.123, 6.402, 12.858], [2.26, 1.358, 7.164], [3.602, 4.779, 7.433], [3.718, 9.927, 8.657], [2.075, 4.5, 14.953], [2.317, 4.683, 5.242], [8.441, 2.905, 10.021], [5.756, 0.886, 11.925], [7.567, 8.204, 8.489], [1.594, 2.268, 6.015], [10.159, 4.002, 5.404], [4.715, 6.122, 5.512], [6.066, 3.047, 6.318], [6.479, 4.246, 11.286], [7.193, 0.922, 11.134], [0.318, 7.854, 7.923], [0.245, 6.421, 8.697], [0.894, 8.171, 12.337], [8.157, 9.908, 6.388], [1.46, 10.327, 10.685], [4.162, 3.597, 8.375], [10.097, 2.751, 12.194], [4.213, 9.389, 10.148], [7.372, 3.883, 5.794], [3.384, 2.216, 7.976], [7.768, 0.681, 8.53], [3.17, 9.232, 7.281], [5.41, 7.195, 6.522], [4.14, 3.908, 9.964], [7.219, 6.408, 10.173], [1.894, 9.363, 11.955], [5.585, 6.609, 8.037], [2.811, 0.039, 6.388], [4.214, 4.978, 12.372], [9.612, 7.793, 6.802], [8.996, 4.578, 7.678], [4.389, 8.449, 6.59], [5.712, 3.369, 7.89], [5.884, 0.178, 13.333], [4.207, 0.041, 25.33], [4.348, 5.297, 21.699], [5.68, 0.042, 23.945], [3.056, 0.02, 21.635], [2.915, 8.798, 25.702], [8.2, 7.04, 23.75], [9.763, 6.627, 20.426], [1.866, 7.124, 20.132], [0.454, 1.882, 20.379], [8.203, 3.541, 23.752], [1.766, 1.798, 22.085], [4.208, 3.541, 25.332], [6.792, 5.294, 24.236], [4.307, 1.725, 21.788], [0.777, 5.308, 20.286], [5.675, 7.042, 23.943], [0.108, 1.791, 25.753], [0.108, 8.792, 25.755], [5.706, 1.77, 20.313], [9.507, 8.83, 21.686], [8.248, 3.429, 21.648], [9.735, 0.177, 19.951], [0.32, 8.503, 18.323], [2.954, 0.042, 23.744], [5.355, 8.79, 25.758], [1.784, 8.83, 22.067], [9.46, 3.541, 25.333], [5.222, 1.386, 18.178], [1.541, 5.296, 24.231], [9.511, 1.768, 21.849], [1.695, 0.126, 20.122], [2.906, 3.226, 14.429], [1.545, 1.793, 24.229], [0.424, 7.044, 23.94], [7.68, 7.531, 15.527], [6.795, 1.791, 24.238], [7.055, 3.409, 20.005], [1.931, 3.485, 20.119], [5.739, 8.75, 20.305], [8.277, 7.146, 21.64], [5.68, 3.542, 23.946], [7.339, 5.286, 22.017], [1.544, 8.794, 24.228], [0.429, 0.043, 23.939], [0.106, 5.293, 25.755], [5.353, 5.293, 25.758], [4.553, 3.484, 19.987], [3.243, 3.527, 21.629], [9.457, 7.042, 25.332], [8.206, 0.035, 23.752], [4.507, 7.09, 19.957], [6.931, 0.052, 20.159], [5.43, 5.262, 18.066], [8.404, 0.058, 21.553], [2.952, 3.544, 23.748], [9.462, 0.039, 25.332], [8.166, 5.294, 25.706], [8.168, 1.794, 25.707], [0.481, 8.921, 20.24], [2.912, 5.298, 25.702], [0.885, 5.201, 18.257], [6.982, 1.794, 22.068], [6.793, 8.792, 24.236], [2.948, 7.051, 23.746], [0.427, 3.544, 23.94], [2.916, 1.794, 25.701], [4.204, 7.044, 25.331], [5.356, 1.791, 25.758], [3.233, 7.07, 21.631], [3.185, 10.105, 17.455], [8.166, 8.791, 25.708], [5.676, 5.291, 19.96], [9.717, 2.366, 14.423], [3.892, 0.794, 14.753], [9.549, 6.933, 13.745], [7.008, 8.77, 22.054], [9.885, 3.872, 20.608], [1.797, 5.298, 22.084], [9.165, 4.368, 17.053], [2.179, 2.214, 12.075], [5.516, 9.1, 18.208], [5.547, 6.037, 14.714], [8.62, 6.85, 17.777], [1.105, 3.722, 16.141], [8.001, 2.259, 17.69], [3.596, 3.381, 17.539], [0.752, 10.497, 17.008], [7.18, 9.807, 15.49], [2.908, 7.342, 17.739], [3.15, 8.582, 11.105], [2.054, 5.944, 11.511], [4.33, 8.818, 21.82], [1.102, 5.279, 13.92]]}, "structure_after_r2SCAN": {"cell_angstrom": [10.5, 10.5, 31.0], "elements": "O Si Si Si O O O Si O O O Si Si O Si O Si Si Si O Si O O Si O O O Si Si O O O O O Si O O Si O O Si O O O O Si O O Si O O O O Si O Si O O O Si Si O O Si O O O O O O O O Hf O O Hf O O O O Hf O O Hf Hf O Hf O O O Hf O Hf O O O O O Hf O Hf O O O Hf O O Hf O O Hf Hf O O Hf O O O O Hf Hf O O O O Hf O Hf O O Hf O O O Hf O O O Hf O Hf O O Hf Tl Tl Ba O O O O Tl O Ba Ba O Tl Ba Tl Tl Ba O Ba O O", "tags": "111000111110010001101110010110011100010110000011001010110000011100100001212122111212211222111112212121112212111121222211221111222212112222221121111111111111111111111", "positions_angstrom": [[6.36, 7.692, 19.767], [7.231, 5.505, 11.522], [6.404, 7.384, 9.211], [1.159, 3.825, 6.03], [6.919, 7.622, 6.046], [6.469, 1.469, 6.267], [0.095, 4.242, 10.008], [9.436, 3.625, 11.019], [2.408, 6.016, 15.576], [9.682, 0.691, 10.148], [4.697, 0.265, 10.81], [8.874, 3.632, 6.356], [10.361, 4.846, 8.531], [3.64, 11.059, 19.702], [3.841, 4.795, 5.834], [1.033, 4.197, 7.617], [7.846, 0.888, 6.945], [8.206, 1.299, 9.958], [4.819, 3.866, 11.457], [4.77, 3.497, 5.435], [-0.579, 4.504, 17.198], [5.002, 2.376, 12.108], [2.28, 10.308, 13.171], [8.081, 8.376, 6.93], [1.217, 0.791, 8.267], [-0.458, 3.107, 18.083], [1.856, 8.238, 7.448], [3.881, 11.013, 18.03], [0.452, 10.495, 9.464], [8.982, 2.022, 6.649], [10.392, 9.069, 8.899], [8.785, 4.997, 11.621], [5.398, 8.34, 9.997], [6.961, 6.232, 12.894], [2.26, 1.358, 7.164], [3.602, 4.779, 7.433], [3.718, 9.927, 8.657], [1.563, 4.857, 14.779], [2.317, 4.683, 5.242], [8.426, 2.904, 9.962], [5.721, 0.9, 11.893], [7.567, 8.204, 8.489], [1.594, 2.268, 6.015], [10.159, 4.002, 5.404], [4.715, 6.122, 5.512], [6.066, 3.047, 6.318], [6.358, 4.224, 11.145], [7.18, 0.953, 11.141], [0.318, 7.854, 7.923], [0.245, 6.421, 8.697], [0.812, 8.212, 12.205], [8.157, 9.908, 6.388], [1.48, 10.385, 10.68], [4.162, 3.597, 8.375], [9.967, 2.709, 12.186], [4.205, 9.414, 10.143], [7.372, 3.883, 5.794], [3.384, 2.216, 7.976], [7.768, 0.681, 8.53], [3.17, 9.232, 7.281], [5.41, 7.195, 6.522], [4.042, 3.873, 9.963], [7.184, 6.458, 10.228], [1.862, 9.388, 11.941], [5.585, 6.609, 8.037], [2.811, 0.039, 6.388], [4.101, 4.953, 12.363], [9.612, 7.793, 6.802], [8.996, 4.578, 7.678], [4.389, 8.449, 6.59], [5.712, 3.369, 7.89], [5.813, 0.103, 13.254], [3.497, 0.652, 25.092], [3.634, 5.91, 21.469], [4.97, 0.653, 23.707], [2.355, 0.632, 21.393], [2.205, 9.41, 25.464], [7.49, 7.651, 23.513], [9.077, 7.223, 20.223], [1.185, 7.722, 19.858], [-0.254, 2.499, 20.152], [7.493, 4.152, 23.514], [1.054, 2.419, 21.844], [3.497, 4.153, 25.095], [6.081, 5.905, 23.999], [3.598, 2.318, 21.564], [0.09, 5.917, 20.023], [4.964, 7.654, 23.705], [-0.602, 2.402, 25.515], [-0.602, 9.404, 25.518], [5.019, 2.387, 20.103], [8.792, 9.439, 21.415], [7.548, 4.049, 21.402], [9.035, 0.805, 19.717], [-0.367, 9.121, 18.073], [2.244, 0.654, 23.507], [4.645, 9.401, 25.52], [1.069, 9.431, 21.818], [8.749, 4.152, 25.096], [4.608, 1.986, 17.972], [0.831, 5.907, 23.993], [8.8, 2.383, 21.616], [1.004, 0.738, 19.872], [2.462, 3.521, 14.666], [0.834, 2.405, 23.992], [-0.287, 7.656, 23.702], [7.289, 7.949, 15.259], [6.084, 2.403, 24.0], [6.37, 4.014, 19.761], [1.249, 4.107, 19.868], [5.041, 9.352, 20.088], [7.57, 7.75, 21.402], [4.969, 4.154, 23.708], [6.626, 5.895, 21.787], [0.834, 9.405, 23.991], [-0.282, 0.654, 23.702], [-0.604, 5.904, 25.518], [4.643, 5.904, 25.521], [3.868, 4.082, 19.792], [2.537, 4.134, 21.401], [8.747, 7.653, 25.095], [7.495, 0.647, 23.515], [3.815, 7.705, 19.759], [6.234, 0.653, 19.942], [4.617, 5.903, 17.86], [7.706, 0.67, 21.319], [2.242, 4.155, 23.511], [8.752, 0.651, 25.094], [7.456, 5.905, 25.469], [7.458, 2.405, 25.47], [-0.212, 9.533, 19.987], [2.202, 5.909, 25.464], [0.099, 5.788, 17.99], [6.278, 2.416, 21.836], [6.083, 9.403, 23.998], [2.238, 7.662, 23.509], [-0.283, 4.155, 23.703], [2.206, 2.406, 25.464], [3.494, 7.655, 25.093], [4.646, 2.403, 25.521], [2.514, 7.686, 21.394], [2.558, 10.787, 17.173], [7.456, 9.402, 25.471], [4.96, 5.895, 19.738], [8.975, 2.912, 14.285], [3.771, 1.011, 14.685], [9.322, 7.155, 13.589], [6.301, 9.369, 21.825], [9.204, 4.484, 20.392], [1.084, 5.913, 21.845], [8.408, 4.864, 16.811], [1.962, 2.312, 12.275], [4.821, 9.681, 17.995], [5.169, 6.416, 14.611], [8.026, 7.375, 17.587], [0.336, 4.32, 15.852], [7.382, 2.558, 17.495], [2.83, 3.873, 17.379], [0.113, 11.08, 16.737], [7.19, 10.207, 15.186], [2.394, 7.887, 17.468], [3.153, 8.623, 11.121], [1.997, 6.033, 11.329], [3.619, 9.443, 21.595], [0.784, 5.394, 13.476]]}, "run_times": ["melt and quench of 2 cells with the learned potential PET-MAD, 64 runs (165 atoms): 3,746 to 5,618 s each on 4 vCPUs (AMD EPYC).", "r²SCAN relaxation, 124 runs (165 atoms): 135 to 843 s each on 16 vCPUs (AMD EPYC, Intel Xeon).", "HSE06 single point, 4 runs (165 atoms): 507 to 550 s each on 16 vCPUs (AMD EPYC)."]}